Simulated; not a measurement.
{"material": "amorphous SiO₂/largely crystalline HfO₂ with an oxide layer of 75% Zr and 25% Dy", "family": "dipole layers between amorphous silica and largely crystalline hafnia", "design": {"dopant": "Dy", "codopant": "Zr", "share": 75}, "added_cations_1e14_per_cm2": {"Dy": 1.81, "Zr": 5.44}, "method": "Learned potentials made this structure. NEP89 quenched the two films, and PET-MAD relaxed them, and then, with every mass set to 25 u, melted the middle of the stack at 5000 K, held it at 3200 K for 4.5 ps, cooled it to 1400 K in 9 ps and then to 100 K, and relaxed it. r²SCAN in our DFT code at 500 eV (PAW, Γ point, dipole correction) then relaxed it for up to 12 steps, towards 0.12 eV/Å. Atoms tagged 0 stayed where the potentials put them, and those tagged 2 moved as one body. The undoped stacks' and crystalline oxides' values were calculated beforehand in our DFT code, with the same PAW files. A threshold shift is the vacuum step of a blank, which is the same stack with a layer of HfO₂, less this stack's. The learned potential is poor for open 4f shells, so it melted Y in place of Dy, and only the DFT relaxation tells the two apart. There Dy is trivalent, with its 4f electrons held in the core, so their levels are left out of the gap.", "check_against_measurements": "This method missed its check: for six elements, differences between mean shifts were 0.32 V off, where 0.25 was allowed and predicting no change gives 0.44. That supports a large change's direction, and not its size. The other quantities are unchecked. Measured with Dy alone, in other stacks: about −0.25 V from a 1 nm cap, of which an unknown share reached the interface (Van Elshocht et al., Journal of Vacuum Science and Technology B 27, 209, 2009). No measured shift was compared for Zr.", "limits": "There is no silicon channel, gate metal or fixed charge, and the layer was put at the interface by hand. The potentials have no explicit long-range electrostatics. PET-MAD's energies favour large dipoles more than r²SCAN's do, so it probably exaggerates differences between layers. The slab's free faces can set its gap. The melt's height is fixed by an assumed volume for each oxide, which the added thickness mostly repeats.", "note": "This is one small glass. Its step scatters from glass to glass by 0.6 to 1.2 V, depending on the layer, so only the mean of many is a prediction. A state's shares are as our DFT code divides it among the atoms, and another division would give other shares.", "caution": "Some of these results are doubtful; see the notes after them.", "zero_of_the_shifts": "The blank only adds HfO₂ to HfO₂, which should shift nothing, yet its vacuum step lies 0.26 ± 0.05 V from that of the stack with no layer, for an unknown cause. So the zero of these shifts is unsure by about that much, and those from the blank were mostly more negative than the measured ones. This layer's mean shift is negative from the blank and positive from the stack with no layer, so the calculation doesn't show which way it moves a threshold.", "threshold_shift_of_all_cells_V": {"mean": -0.199, "standard_error": 0.063, "cells": 128, "mean_from_the_stack_with_no_layer": 0.065}, "r2SCAN": {"vacuum_step_hafnia_less_silica_eV": -0.969, "slab_gap_eV": 4.274, "highest_filled_state_shares": {"Si": 0.0, "O": 0.94, "Hf": 0.03, "Zr": 0.01, "Dy": 0.02}, "lowest_empty_state_shares": {"Si": 0.02, "O": 0.45, "Hf": 0.05, "Zr": 0.43, "Dy": 0.06}, "threshold_shift_V": -1.052, "largest_force_left_eV_per_angstrom": 0.07, "dopants": {"Dy": {"effective_coordination_number": 4.7, "oxygen_bond_angstrom": 2.23, "share_of_its_oxygens_on_Si": 0.11, "share_of_its_oxygens_on_Hf": 0.67}, "Zr": {"effective_coordination_number": 4.75, "oxygen_bond_angstrom": 2.053, "share_of_its_oxygens_on_Si": 0.3, "share_of_its_oxygens_on_Hf": 0.57}}, "Si_O_Si_bridges": 44, "oxygens_on_one_Si": 8, "O_O_bonds": 0}, "structure_from_the_learned_potentials": {"cell_angstrom": [10.5, 10.5, 29.0], "elements": "Si O O Si O O Si O O O O O O O O O O O Si Si O Si O O O O Si Si O O Si O O Si Si O Si O Si Si O O O O Si Si O O O O O O O Si Si O O O Si Si Si O O Si O O O Si O O O Si O Hf Hf O Hf O O O Hf O O Hf O O O O O O Hf Hf Hf O O O O Hf O Hf Hf O O Hf Hf O O Hf O Hf Hf O Hf O Hf O Hf O O O O O Hf O O Hf O O O Hf O O O O O O O O O O O Hf O Hf O Zr O O O O O Dy O O Zr O Zr O Dy Zr O Zr O O O Zr O", "tags": "11011001011100100110111101100100010001010000011110010010001101101000101011122212211221222112121122221112122112222112111122112212112121122122111211111111111111111111111", "positions_angstrom": [[2.84, 9.376, 10.925], [3.195, 6.46, 9.92], [6.627, 9.704, 5.366], [6.874, 0.197, 11.511], [10.31, 5.606, 13.838], [6.718, 4.893, 7.56], [4.509, 2.993, 8.273], [5.886, 2.933, 9.135], [7.6, 8.615, 7.658], [0.546, 1.287, 12.492], [3.646, 5.642, 12.565], [7.373, 7.354, 9.915], [5.556, 5.339, 5.222], [1.045, 4.351, 5.883], [3.964, 9.747, 9.821], [8.348, 3.036, 8.223], [1.243, 9.675, 5.497], [7.58, 4.723, 10.083], [9.558, 1.907, 12.092], [0.204, 8.68, 6.273], [3.373, 8.139, 11.816], [4.666, 1.942, 12.955], [2.746, 0.031, 12.04], [1.37, 9.25, 10.252], [4.457, 6.346, 7.342], [5.719, 1.349, 11.831], [2.866, 6.601, 11.534], [7.862, 9.688, 6.443], [9.864, 2.401, 6.186], [9.918, 2.727, 10.689], [4.021, 10.445, 8.382], [7.293, 3.114, 5.775], [2.915, 6.08, 5.249], [0.49, 2.219, 9.533], [3.371, 5.82, 8.405], [4.822, 3.277, 6.693], [7.117, 3.914, 8.803], [8.364, 0.846, 11.735], [1.555, 5.878, 6.139], [7.879, 6.106, 10.834], [3.652, 4.265, 8.822], [3.831, 10.454, 5.262], [1.917, 5.953, 7.72], [3.85, 1.557, 8.472], [6.113, 4.17, 6.221], [2.034, 1.474, 11.862], [9.234, 9.12, 9.856], [9.449, 6.16, 11.227], [3.18, 2.436, 12.461], [1.891, 1.73, 6.115], [5.171, 9.845, 7.401], [1.872, 1.972, 10.341], [8.015, 0.734, 6.931], [0.844, 2.901, 6.62], [10.284, 6.6, 12.555], [9.223, 9.119, 5.765], [2.683, 10.059, 7.547], [0.941, 3.118, 8.233], [0.137, 9.659, 9.28], [7.73, 8.81, 9.307], [2.395, 0.167, 6.06], [1.288, 6.69, 11.942], [4.489, 0.831, 14.129], [8.362, 2.306, 6.752], [0.008, 0.756, 9.026], [4.749, 7.971, 5.343], [0.517, 7.113, 5.882], [4.431, 6.442, 5.728], [6.844, 10.037, 9.986], [0.293, 8.938, 7.88], [6.635, 9.429, 12.505], [5.069, 9.499, 5.802], [0.226, 5.536, 18.018], [6.686, 2.138, 19.542], [9.33, 0.387, 18.303], [3.808, 9.154, 21.958], [4.926, 7.406, 22.247], [6.291, 0.403, 23.719], [0.037, 9.173, 18.116], [3.807, 5.659, 21.958], [4.924, 0.404, 22.244], [2.78, 9.215, 18.16], [5.777, 6.59, 14.553], [7.589, 9.148, 23.348], [3.808, 2.157, 21.956], [7.796, 7.375, 19.905], [9.059, 5.652, 21.959], [6.335, 2.149, 21.761], [8.733, 0.398, 23.77], [4.385, 3.919, 16.246], [9.327, 7.373, 18.386], [2.341, 9.153, 23.352], [9.308, 3.886, 18.36], [3.484, 3.906, 23.771], [9.736, 3.86, 16.195], [5.248, 3.932, 19.975], [8.733, 3.897, 23.768], [4.923, 3.907, 22.244], [8.738, 7.4, 23.776], [7.586, 2.148, 23.345], [3.949, 0.392, 18.506], [2.342, 5.403, 15.17], [10.435, 0.363, 20.087], [2.338, 2.155, 23.347], [3.894, 7.474, 18.426], [1.042, 3.905, 23.72], [9.06, 9.148, 21.958], [1.358, 9.186, 19.667], [4.022, 0.457, 16.48], [10.177, 7.4, 22.25], [10.173, 3.9, 22.245], [1.089, 9.143, 21.767], [7.588, 5.649, 23.348], [2.474, 0.416, 19.968], [6.695, 9.108, 19.668], [3.49, 7.407, 23.778], [1.415, 2.171, 19.682], [8.138, 5.705, 18.01], [5.423, 2.1, 17.966], [5.276, 0.436, 20.086], [6.337, 9.146, 21.763], [6.296, 7.4, 23.721], [1.439, 5.644, 19.674], [2.895, 5.684, 18.144], [6.292, 3.903, 23.719], [2.338, 5.655, 23.35], [10.46, 7.353, 20.064], [1.085, 2.148, 21.763], [10.454, 3.926, 20.079], [5.067, 2.064, 15.795], [6.336, 5.65, 21.762], [8.155, 2.179, 17.843], [1.086, 5.649, 21.765], [2.499, 3.931, 19.924], [7.787, 0.39, 19.666], [3.484, 0.406, 23.769], [9.058, 2.148, 21.955], [2.457, 7.428, 19.916], [1.047, 7.4, 23.726], [1.042, 0.405, 23.72], [2.902, 2.193, 18.22], [6.678, 5.683, 19.624], [5.202, 7.408, 20.125], [10.174, 0.399, 22.245], [6.949, 1.92, 15.393], [3.969, 3.95, 18.355], [9.47, 0.336, 16.038], [7.711, 8.494, 15.15], [5.48, 5.988, 18.017], [1.237, 9.203, 14.823], [4.139, 7.807, 16.281], [6.318, 7.576, 16.564], [9.445, 7.918, 13.218], [0.085, 2.093, 18.186], [9.875, 8.927, 15.19], [5.069, 3.273, 13.851], [4.224, 5.179, 14.446], [5.387, 9.08, 18.166], [3.316, 9.462, 15.126], [8.833, 2.174, 15.448], [9.134, 2.574, 13.499], [0.453, 5.475, 15.715], [7.764, 3.874, 19.752], [10.013, 7.244, 16.252], [8.018, 8.918, 17.941], [7.164, 7.754, 13.394], [7.088, 6.166, 12.218]]}, "structure_after_r2SCAN": {"cell_angstrom": [10.5, 10.5, 29.0], "elements": "Si O O Si O O Si O O O O O O O O O O O Si Si O Si O O O O Si Si O O Si O O Si Si O Si O Si Si O O O O Si Si O O O O O O O Si Si O O O Si Si Si O O Si O O O Si O O O Si O Hf Hf O Hf O O O Hf O O Hf O O O O O O Hf Hf Hf O O O O Hf O Hf Hf O O Hf Hf O O Hf O Hf Hf O Hf O Hf O Hf O O O O O Hf O O Hf O O O Hf O O O O O O O O O O O Hf O Hf O Zr O O O O O Dy O O Zr O Zr O Dy Zr O Zr O O O Zr O", "tags": "11011001011100100110111101100100010001010000011110010010001101101000101011122212211221222112121122221112122112222112111122112212112121122122111211111111111111111111111", "positions_angstrom": [[2.87, 9.435, 10.94], [3.341, 6.565, 9.849], [6.627, 9.704, 5.366], [6.98, 0.311, 11.398], [10.453, 5.698, 13.645], [6.718, 4.893, 7.56], [4.509, 2.993, 8.273], [5.883, 2.948, 9.136], [7.6, 8.615, 7.658], [0.63, 1.418, 12.481], [3.925, 5.72, 12.406], [7.389, 7.402, 9.957], [5.556, 5.339, 5.222], [1.045, 4.351, 5.883], [3.99, 9.774, 9.826], [8.348, 3.036, 8.223], [1.243, 9.675, 5.497], [7.612, 4.752, 10.05], [9.64, 2.03, 12.031], [0.204, 8.68, 6.273], [3.441, 8.212, 11.816], [4.823, 2.108, 12.742], [2.796, 0.094, 12.054], [1.398, 9.299, 10.268], [4.457, 6.346, 7.342], [5.847, 1.496, 11.612], [3.046, 6.657, 11.458], [7.862, 9.688, 6.443], [9.864, 2.401, 6.186], [9.997, 2.81, 10.625], [4.021, 10.445, 8.382], [7.293, 3.114, 5.775], [2.915, 6.08, 5.249], [0.531, 2.207, 9.508], [3.371, 5.82, 8.405], [4.822, 3.277, 6.693], [7.117, 3.914, 8.803], [8.479, 0.927, 11.68], [1.555, 5.878, 6.139], [8.014, 6.12, 10.773], [3.652, 4.265, 8.822], [3.831, 10.454, 5.262], [1.917, 5.953, 7.72], [3.85, 1.557, 8.472], [6.113, 4.17, 6.221], [2.117, 1.548, 11.83], [9.268, 9.106, 9.858], [9.617, 6.219, 11.004], [3.295, 2.54, 12.314], [1.891, 1.73, 6.115], [5.171, 9.845, 7.401], [1.919, 1.923, 10.284], [8.015, 0.734, 6.931], [0.844, 2.901, 6.62], [10.446, 6.659, 12.343], [9.223, 9.119, 5.765], [2.683, 10.059, 7.547], [0.941, 3.118, 8.233], [0.16, 9.664, 9.282], [7.762, 8.834, 9.294], [2.395, 0.167, 6.06], [1.463, 6.656, 11.777], [4.708, 0.984, 13.9], [8.362, 2.306, 6.752], [0.009, 0.756, 9.013], [4.749, 7.971, 5.343], [0.517, 7.113, 5.882], [4.431, 6.442, 5.728], [6.932, 10.131, 9.887], [0.293, 8.938, 7.88], [6.705, 9.559, 12.39], [5.069, 9.499, 5.802], [0.614, 5.739, 17.74], [7.088, 2.334, 19.259], [9.743, 0.565, 18.039], [4.267, 9.358, 21.681], [5.385, 7.61, 21.97], [6.75, 0.607, 23.442], [0.435, 9.363, 17.845], [4.266, 5.864, 21.682], [5.382, 0.609, 21.967], [3.179, 9.399, 17.921], [6.073, 6.808, 14.38], [8.048, 9.352, 23.071], [4.267, 2.361, 21.68], [8.213, 7.584, 19.629], [9.518, 5.856, 21.682], [6.794, 2.353, 21.484], [9.192, 0.603, 23.492], [4.72, 4.116, 16.01], [9.718, 7.575, 18.125], [2.8, 9.357, 23.074], [9.712, 4.086, 18.105], [3.943, 4.111, 23.494], [10.046, 4.045, 15.97], [5.683, 4.131, 19.71], [9.192, 4.101, 23.491], [5.382, 4.112, 21.968], [9.197, 7.605, 23.498], [8.045, 2.352, 23.068], [4.346, 0.58, 18.251], [2.621, 5.613, 14.941], [10.868, 0.56, 19.807], [2.797, 2.359, 23.07], [4.29, 7.661, 18.179], [1.501, 4.109, 23.444], [9.519, 9.352, 21.681], [1.769, 9.377, 19.396], [4.33, 0.605, 16.237], [10.636, 7.604, 21.973], [10.632, 4.104, 21.968], [1.548, 9.348, 21.49], [8.047, 5.854, 23.071], [2.896, 0.618, 19.707], [7.108, 9.319, 19.393], [3.949, 7.611, 23.5], [1.826, 2.366, 19.398], [8.535, 5.896, 17.76], [5.787, 2.296, 17.701], [5.712, 0.634, 19.81], [6.796, 9.351, 21.486], [6.755, 7.605, 23.444], [1.852, 5.841, 19.396], [3.294, 5.878, 17.884], [6.751, 4.108, 23.442], [2.797, 5.86, 23.074], [10.888, 7.55, 19.784], [1.544, 2.353, 21.486], [10.893, 4.134, 19.8], [5.334, 2.22, 15.542], [6.795, 5.854, 21.486], [8.524, 2.379, 17.545], [1.545, 5.853, 21.488], [2.928, 4.127, 19.66], [8.212, 0.6, 19.389], [3.943, 0.61, 23.492], [9.517, 2.352, 21.678], [2.878, 7.618, 19.669], [1.506, 7.604, 23.449], [1.502, 0.609, 23.443], [3.284, 2.389, 17.936], [7.099, 5.876, 19.353], [5.639, 7.615, 19.848], [10.633, 0.603, 21.968], [7.192, 1.96, 15.186], [4.371, 4.144, 18.115], [9.815, 0.516, 15.783], [8.035, 8.69, 14.885], [5.882, 6.171, 17.76], [1.562, 9.297, 14.596], [4.491, 7.989, 16.05], [6.689, 7.792, 16.345], [9.712, 8.043, 12.957], [0.466, 2.287, 17.917], [10.188, 9.112, 14.908], [5.268, 3.424, 13.622], [4.519, 5.376, 14.307], [5.784, 9.283, 17.894], [3.652, 9.606, 14.856], [9.063, 2.339, 15.32], [9.215, 2.803, 13.361], [0.723, 5.658, 15.475], [8.186, 4.055, 19.486], [10.295, 7.439, 15.984], [8.41, 9.125, 17.669], [7.415, 7.89, 13.194], [7.389, 6.154, 12.234]]}, "notes_on_the_results": {"known_limit": "Where our DFT code holds a lanthanide's 4f shell in the core, it uses pslibrary's PAW files with an added f projector. That projector was set by agreement with VASP, so a repeat in VASP isn't wholly independent. "}, "run_times": ["melt and quench of 2 cells with the learned potential PET-MAD, 64 runs (167 atoms): 2,020 to 5,222 s each on 4 vCPUs (AMD EPYC, Intel Xeon).", "r²SCAN relaxation in our DFT code, 128 runs (167 atoms): 122 to 805 s each on 16 vCPUs (AMD EPYC, Intel Xeon).", "HSE06 single point in our DFT code, 4 runs (167 atoms): 458 to 646 s each on 16 vCPUs (AMD EPYC)."]}